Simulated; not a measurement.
{"formula": "Pd3S2", "space_group": "R32", "property": "Bader charges", "method": {"name": "r²SCAN, with Bader's analysis of the density", "program": "our DFT code", "known_error": "In our tests on over 100 crystals, our DFT code's and VASP's mean charges of an element differed by 0.01 e in the median, and by about 0.3 e at most, in perchlorates, where our DFT code's match a calculation with all the electrons."}, "notes": ["A Bader charge is not an oxidation state: in a salt it's usually smaller, and in an alloy it also counts how the atoms share the space.", "Our own script averages the atoms' charges, and gives any maximum of the density on a bond between two like atoms of a non-metal or metalloid to those atoms.", "Electrons between the atoms, as in an electride, count as an atom's unless the density has a maximum there."], "values": {"mean_charges_e": {"Pd": 0.26, "S": -0.39}, "mean_basin_volumes_Å3": {"Pd": 16.7, "S": 17.8}}, "structure": {"cell": {"a": 6.17, "c": 7.815}, "sites": [["Pd", "9d", 0.7422, 0, 0], ["S", "6c", 0, 0, 0.2409]], "relaxed_in": "r²SCAN", "starting_structure": "a calculated one from the Alexandria database"}, "ground_state": {"method": "r²SCAN", "program": "our DFT code", "energy_above_hull_meV_per_atom": 114, "magnetic_order": "none"}, "run_times": {"this_property": ["Our DFT code, r²SCAN single point with Bader charges (5 atoms, 1,024 k-points): 21 s on 4 vCPUs (AMD EPYC)."]}}